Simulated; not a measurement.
{"formula": "Ni2Sn2Sb", "space_group": "P2_1/m", "property": "Mössbauer parameters", "of": {"nucleus": "121Sb"}, "method": {"name": "r²SCAN", "program": "dft", "known_error": "In our tests its isomer shifts missed 16 measured ones by 0.5 mm/s on average, and its quadrupole couplings missed 83 measured ones of various elements, three of them Sb's, by 10% in the median."}, "notes": ["The parameters are for atoms at rest. Velocities are for the γ ray of 37.13 keV. The coupling is eQVzz, for the ground level's tabulated quadrupole moment Q of −543 mb (Stone, IAEA, INDC(NDS)-0833, 2021).", "The isomer shift is against InSb, from the density at the nucleus by a straight line that is fitted to the measured shifts of 16 sites. In our tests that line put InSb itself at +0.47 mm/s, and not at zero. How well it ranks similar crystals hasn't been tested.", "Spin–orbit coupling is left out, which can move the gradients at and beside Sn and Sb. In our tests it moved some heavy elements' by next to nothing, and Bi's in Bi₂Se₃ by over half.", "The remaining notes are on the crystal's structure and ground state.", "r²SCAN puts grey tin, the reference for Sn, about 0.1 eV per atom too far below white tin, the metal (against the real difference in Mehl et al., arXiv:2010.07168). So a metal's formation energy can be about 0.1 eV too high for each Sn atom, as our fit to measured intermetallics also finds, with a wide scatter. That changes its energy above the hull only where elemental Sn is a competing phase."], "structure": {"cell": {"a": 5.193, "b": 4.002, "c": 9.104, "beta": 95.61}, "sites": [["Ni", "2e", 0.146, 0.25, 0.4682], ["Ni", "2e", 0.2715, 0.25, 0.1642], ["Sn", "2e", 0.6105, 0.25, 0.3886], ["Sn", "2e", 0.731, 0.25, 0.0406], ["Sb", "2e", 0.958, 0.25, 0.7238]], "relaxed_in": "r²SCAN", "starting_structure": "a calculated one from the Alexandria database"}, "values": {"sites": {"Sb": {"isomer_shift_mm_per_s": -0.7, "quadrupole_coupling_mm_per_s": 3.44, "Vzz_1e21_V_per_m2": -7.84, "asymmetry": 0.39, "Vzz_axis": "along b"}}}, "ground_state": {"method": "r²SCAN", "program": "dft", "energy_above_hull_meV_per_atom": 145, "magnetic_order": "none"}, "notes_on_the_results": {"notes": ["By Löwdin's projections, Sb's valence shell holds 1.71 s and 3.38 p electrons, of which the p orbital along the axis of Vzz holds 1.19 electrons, and the two across it 1.09 each on average. These counts move charge from anions to cations, so they compare only between sites with like neighbours, and to about 0.03 electron. In our tests an imbalance of under 0.2 electron followed the gradient poorly. In a few test crystals an s electron was worth about −19 mm/s of shift, and a p electron +1."]}, "run_times": {"this_property": ["r²SCAN single point with electric field gradients, 2 runs (10 atoms): 40 s (960 k-points) and 91 s (2,156 k-points) on 16 vCPUs (Intel Xeon).", "r²SCAN single point (10 atoms, 448 k-points): 11 s on 16 vCPUs (AMD EPYC).", "Together these used 38 vCPU-minutes."]}}